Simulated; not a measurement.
{"formula": "Sr2Bi2O2Te3", "space_group": "C2/m", "property": "refractive index and optical absorption", "method": {"name": "r²SCAN+rVV10 by independent particles, moved to HSE06's gap, without excitons, local fields, phonons or spin–orbit coupling", "program": "dft", "known_error": "In our test on PbTe, whose gap spin–orbit coupling nearly closes, this method falsely made it a solar cell of 28% efficiency."}, "notes": ["If p, d or f levels of Bi and Te form a band edge, spin–orbit coupling mixes them, which can shrink the spread between polarisations.", "The onsets share the error of HSE06's gap. In our tests on 56 compounds of Tl, Pb or Bi, HSE06 without spin–orbit coupling missed the measured gap by 0.5 eV on average, and was usually too wide.", "Coordinates of k are in the reciprocal axes of the conventional cell.", "The remaining notes are on the crystal's structure and ground state.", "Without spin–orbit coupling, the gap in r²SCAN+rVV10 of a compound of Pb, Bi or Po can be far wider than the real one, as it is in PbTe and Bi₂Te₃.", "With spin–orbit coupling a gap in r²SCAN+rVV10 is usually too narrow, so it needn't be nearer the real one than the gap without."], "caution": "Some of these results are doubtful; see the notes after them.", "structure": {"cell": {"a": 14.221, "b": 4.276, "c": 9.644, "beta": 121.12}, "sites": [["Sr", "4i", 0.1212, 0, 0.4098], ["Bi", "4i", 0.3101, 0, 0.8599], ["O", "4i", 0.3119, 0, 0.6419], ["Te", "2a", 0, 0, 0], ["Te", "4i", 0.3726, 0, 0.2793]], "relaxed_in": "r²SCAN+rVV10", "starting_structure": "a calculated one, made by putting other elements into a structure from the Materials Project or the Crystallography Open Database and relaxing it with the learned potential PET-OMat"}, "values": {"refractive_index_at_long_wavelengths": 3.43, "electronic_permittivity": 12.2, "refractive_index_at_589_nm": 5.04, "refractive_index_at_589_nm_by_polarisation": {"at 5° from c": 2.8, "along b": 6.12, "nearly perpendicular to the bc plane": 6.21}, "birefringence_at_long_wavelengths": 1.363, "birefringence_at_589_nm": 3.416, "abbe_number": null, "onset_of_direct_absorption_at_1_per_μm_eV": 1.77, "onset_above_band_gap_eV": 0.52, "onset_of_direct_absorption_at_10_per_μm_eV": 1.91, "direct_absorption_at_589_nm_per_μm": 28, "efficiency_of_an_ideal_solar_cell_0.5_μm_thick_by_direct_absorption_percent": 18.6}, "ground_state": {"method": "r²SCAN+rVV10", "program": "dft", "energy_above_hull_meV_per_atom": 0, "magnetic_order": "none"}, "notes_on_the_results": {"notes": ["Spin–orbit coupling takes much of HSE06's least direct gap, so this spectrum, which lacks it, may be far from the real one.", "Every transition is moved up by 0.18 eV, which makes the least direct gap 1.63 eV, as in HSE06. The band gap in HSE06 is 1.24 eV, and without phonons nothing is absorbed between the two.", "The transition across r²SCAN+rVV10's least direct gap, at the zone-boundary point k = (1, 0, 0), is allowed: its Kane energy 2|p|²/m is 2.05 eV, as a mean over polarisations.", "Some polarisation reaches 1 per μm at 1.65 eV, and at 1.96 eV all of them do, a spread of 0.31 eV. The first polarisation lies nearly perpendicular to the bc plane and the last along c, 85° apart.", "Up to 9 eV, the mean ε₂, smoothed, has peaks of 26 at 2.5 eV, 7.7 at 4.5 eV and 5.9 at 6.8 eV.", "Light of 589 nm lies above the direct gap, so the index there is the real part of a complex one, which we haven't tested and which can change fast with the wavelength. The mean index doesn't rise from 656 nm to 486, where it is 5.24 and 4.29, so it has no Abbe number.", "The mean indices, the absorption, its onsets and the efficiency are from n and k averaged over the three principal polarisations, whose permittivities are the eigenvalues of the complex tensor. The electronic permittivity is the mean of those eigenvalues in the static limit, and so needn't be the mean index squared. At 589 nm the three polarisations have indices of 2.80, 6.12 and 6.21, and coefficients 4πk/λ of 1.5, 56 and 25 per μm. The onsets that are given for single polarisations are for linear ones, which needn't be these. Where the polarisations differ much, a real film or powder can be far from their mean, depending on its grains' size and orientation.", "Sunlight (AM1.5G) offers 37.9 mA/cm² above the band gap of 1.24 eV, of which a film 500 nm thick on a mirror, with no reflection at its front, absorbs 21.7 by direct transitions. With only the radiative loss of a perfect absorber with that gap, a film's efficiency would be 18.6%. With so indirect a gap a real film also absorbs with a phonon's help, as silicon does, and could be far more efficient.", "Spin–orbit coupling, which is left out, narrows the least direct gap by 0.79 eV, and may move the onsets by as much. A solar cell's efficiency could be far from this one."]}, "run_times": {"this_property": ["HSE06 single point with band energies (9 atoms, 81 k-points, bands at 9 k-points): 33 s on 16 vCPUs (AMD EPYC).", "r²SCAN+rVV10 single point with independent-particle optics, 2 runs (9 atoms, 81 k-points): 24 s (1 k-point for the optics, 25 empty bands) and 13 min (56 empty bands) on 4 vCPUs (AMD EPYC).", "Together these used 64 vCPU-minutes."]}}